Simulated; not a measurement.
{"formula": "AgAuAl2Te4", "space_group": "I-4", "property": "spin–orbit splittings at the band edges", "method": {"name": "r²SCAN with spin–orbit coupling", "program": "dft", "known_error": "In our tests on 11 semiconductors with no atom heavier than tellurium, r²SCAN's split-off energies were typically 5% under the measured ones (in Carrier and Wei, arXiv:cond-mat/0403409), while its gaps are usually too narrow, and its spin splittings have had only one test against measurement (Sakano et al., arXiv:1205.3005)."}, "notes": ["The bands, and so the gap, were made self-consistent with spin–orbit coupling, with no atom moved.", "Coordinates of k are in the reciprocal axes of the conventional cell.", "The remaining notes are on the crystal's structure and ground state.", "r²SCAN+rVV10 puts Cu's and Ag's filled d levels too high, so such a compound's gap is typically 0.6 to 1.1 eV too narrow, and can close.", "With spin–orbit coupling a gap in r²SCAN+rVV10 is usually too narrow, so it needn't be nearer the real one than the gap without."], "values": {"r²SCAN_gap_without_the_coupling_eV": 1.21, "r²SCAN_gap_with_the_coupling_eV": 1.06, "valence_top_at": "near k = (0.03, 0, 0)", "conduction_bottom_at": "Γ", "valence_split_off_energy_eV": 0.51, "valence_spin_splitting_meV": 24, "valence_spin_splitting_coefficient_α_eV_Å": 0.41, "conduction_spin_splitting_meV": 0, "conduction_spin_splitting_coefficient_α_eV_Å": 0.16}, "structure": {"cell": {"a": 6.285, "c": 12.105}, "sites": [["Ag", "2a", 0, 0, 0], ["Au", "2c", 0, 0.5, 0.25], ["Al", "2b", 0, 0, 0.5], ["Al", "2d", 0, 0.5, 0.75], ["Te", "8g", 0.2333, 0.2481, 0.6259]], "relaxed_in": "r²SCAN+rVV10", "starting_structure": "a calculated one from the Open Quantum Materials Database"}, "ground_state": {"method": "r²SCAN+rVV10", "program": "dft", "energy_above_hull_meV_per_atom": 26, "magnetic_order": "none"}, "notes_on_the_results": {"notes": ["Without the coupling, the valence edge at Γ has three levels within 186 meV. With it, the second pair of levels there lies 134 meV lower than the first, and the third 595 meV lower. That fits one threefold level which the crystal field has split, with a split-off energy of 508 meV, though the levels' orbitals weren't examined.", "Without the coupling, the conduction edge isn't a threefold level that lies clear of the other bands, so it gets no split-off energy.", "Spins at the valence edge: the band's two branches lie 24 meV apart. The edge lies 0.028 Å⁻¹ from Γ, where time reversal makes them meet, and 3.1 meV higher than the band there. Near Γ they part by 2αk, with a linear coefficient α of 0.41 eV Å across [0 0 1] and next to nothing along it. The spins turn the opposite way to k as k goes round the point, in Dresselhaus's pattern. Their component along any one axis makes up at most 50% of their squared length, with each direction of k weighted by its splitting squared. Rashba's pattern makes up 0% of the spins' squared length, with the same weights.", "Spins at the conduction edge: the band's two branches lie within 1 meV of each other. Near Γ they part by 2αk, with a linear coefficient α of 0.16 eV Å across [0 0 1] and next to nothing along it. The spins turn the opposite way to k as k goes round the point, in Dresselhaus's pattern. Their component along any one axis makes up at most 50% of their squared length, with each direction of k weighted by its splitting squared. Rashba's pattern makes up 0% of the spins' squared length, with the same weights."]}, "run_times": {"this_property": ["r²SCAN single point, 2 runs (8 atoms): 8 s (36 k-points) and 15 s (144 k-points) on 4 vCPUs (AMD EPYC).", "r²SCAN single point with band energies, 2 runs (8 atoms, 36 k-points): 13 s (bands at 18 k-points) and 24 s (bands at 62 k-points) on 4 vCPUs (AMD EPYC).", "r²SCAN+SOC single point with band energies (8 atoms, 36 k-points, with a search for the band edges over many further k-points): 28 s on 16 vCPUs (AMD EPYC).", "Together these used 11 vCPU-minutes."]}}